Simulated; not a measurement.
{"formula": "CaPt4Ga2", "space_group": "P4_2/mnm", "property": "plasma frequency and Fermi velocity", "method": {"name": "r²SCAN", "program": "The DFT code and BoltzTraP2 26.3.1", "known_error": "In our tests on 28 metals, its plasma frequencies missed the measured ones by 13% in the median and were mostly too high, most of all in the magnets Fe and FeSn, at 1.7 and 2.6 times the measured."}, "notes": ["BoltzTraP2 interpolated the bands from 236 irreducible k-points. The sums over the Fermi surface are at 300 K, without spin–orbit coupling. The plasma frequency is Drude's, unscreened. All electrons are taken to have one mean free path λ, which isn't calculated. Correlations that make electrons heavier are left out."], "values": {"plasma_frequency_eV": 5.1, "rms_fermi_velocity_1e5_m_per_s": 6.98, "resistivity_times_mean_free_path_1e-16_ohm_m2": 13.7, "lowest_plasma_frequency_eV": 3.86, "highest_plasma_frequency_eV": 6.94, "resistivity_times_mean_free_path_along_best_axis_1e-16_ohm_m2": 7.55, "resistivity_times_mean_free_path_along_worst_axis_1e-16_ohm_m2": 22.9}, "structure": {"cell": {"a": 7.784, "c": 3.973}, "sites": [["Ca", "2a", 0, 0, 0], ["Pt", "8i", 0.1662, 0.5803, 0], ["Ga", "4f", 0.2738, 0.2738, 0]], "relaxed_in": "r²SCAN", "starting_structure": "a calculated one from the Alexandria database"}, "ground_state": {"method": "r²SCAN", "program": "dft", "energy_above_hull_meV_per_atom": 29, "magnetic_order": "none"}, "notes_on_the_results": {"notes": ["The plasma frequency is 3.86 eV in the ab plane and 6.94 along c, with a root mean square of 5.10. On their own k-mesh, these sums have 0.35 states per eV and atom at the Fermi level.", "The resistivity times λ is 22.9 × 10⁻¹⁶ Ω m² in the ab plane and 7.55 along c, with a harmonic mean of 13.7."]}, "run_times": {"this_property": ["r²SCAN single point with band energies (14 atoms, 180 k-points, bands at 42 k-points): 23 s on 4 vCPUs (AMD EPYC).", "r²SCAN single point with band energies, 4 runs (14 atoms, 180 k-points): from 16 s (bands at 100 k-points) to 32 s (bands at 320 k-points) on 16 vCPUs (AMD EPYC), summing to 90 s.", "BoltzTraP2, band interpolation and Boltzmann transport, 3 runs (14 atoms, 6 bands): from 6 s (42 irreducible k-points) to 7 s (236 irreducible k-points) on 4 vCPUs (AMD EPYC), summing to 20 s.", "Together these used 27 vCPU-minutes."]}}